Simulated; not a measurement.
{"formula": "Y3CoAl", "space_group": "C2/m", "property": "electric field gradients and quadrupole couplings", "method": {"name": "r²SCAN", "program": "dft", "known_error": "In our tests on 74 crystals, none a known magnet or with a U, 83 quadrupole couplings lay typically 10% from the measured ones, but small ones can be far off, and in four salts with nearly degenerate d orbitals Fe's Mössbauer splittings were mostly 1.6 to 3 times too large."}, "notes": ["The gradients are for atoms at rest. Vzz is the tensor's principal value of largest size. A coupling is the size of eQVzz/h, for the isotope's tabulated quadrupole moment Q (Stone, IAEA, INDC(NDS)-0833, 2021). A site's number counts its element's sites in the structure's order.", "The gradients are those of the magnetic state, whose order, uneven filling of the orbitals or slight distortion can give a site a gradient or an asymmetry that the structure's symmetry forbids. Where it makes a site's atoms differ, the largest is given. An NQR line leaves out the hyperfine field of that order, which would split it.", "The remaining notes are on the crystal's structure and ground state.", "r²SCAN puts the magnetic metals Cr, Fe and Co too low in energy beside many of their compounds, so one that has been made can seem unstable, most of all where that element is among its competing phases.", "r²SCAN can give a metal moments that are too large, or that the real one lacks, and can choose the wrong order."], "caution": "Some of these results are doubtful; see the notes after them.", "structure": {"cell": {"a": 10.072, "b": 6.352, "c": 8.623, "beta": 115.81}, "sites": [["Y", "4i", 0.0199, 0, 0.2276], ["Y", "4i", 0.2986, 0, 0.6702], ["Y", "4i", 0.3147, 0, 0.1333], ["Co", "4g", 0, 0.32, 0], ["Al", "4h", 0, 0.2944, 0.5]], "relaxed_in": "r²SCAN", "starting_structure": "a calculated one from the Alexandria database"}, "values": {"sites": {"Y1": {"Vzz_1e21_V_per_m2": 12.2, "asymmetry": 0.11}, "Y2": {"Vzz_1e21_V_per_m2": -1.37, "asymmetry": 0.93}, "Y3": {"Vzz_1e21_V_per_m2": -0.99, "asymmetry": 0.51}, "Co": {"Vzz_1e21_V_per_m2": -2.88, "asymmetry": 0.06, "isotope": "59Co", "quadrupole_coupling_size_MHz": 29.3, "highest_NQR_line_MHz": 6.27}, "Al": {"Vzz_1e21_V_per_m2": 1.02, "asymmetry": 0.78, "Vzz_axis": "at 90° to its shortest bond (to Al)", "isotope": "27Al", "quadrupole_coupling_size_MHz": 3.63, "highest_NQR_line_MHz": 0.996}}}, "ground_state": {"method": "r²SCAN", "program": "dft", "energy_above_hull_meV_per_atom": 90, "magnetic_order": "antiferromagnetic"}, "notes_on_the_results": {"notes": ["By Löwdin's projections, Al's p orbital along the axis of Vzz holds 0.91 electrons, and the two across it 0.86 each on average. These counts move charge from anions to cations, so they compare only between sites with like neighbours, and to about 0.03 electron. In our tests an imbalance of under 0.2 electron followed the gradient poorly.", "At Y1, Y2, Y3 and Co, a coarser mesh of k-points may change the gradient by up to a quarter, or by 0.04 × 10²¹ V/m² where it is small.", "Where the asymmetry is near 1, Vzz's sign and axis say little."]}, "run_times": {"this_property": ["r²SCAN single point with electric field gradients, 2 runs (20 atoms, spin-polarised): 2.0 min (192 k-points) and 3.7 min (400 k-points) on 16 vCPUs (AMD EPYC).", "r²SCAN single point (20 atoms, 200 k-points, spin-polarised): 2.0 min on 16 vCPUs (AMD EPYC).", "Together these used 2.1 vCPU-hours."]}}